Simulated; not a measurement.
{"formula": "LaScPt2Sn2", "space_group": "P-3m1", "property": "electric field gradients and quadrupole couplings", "method": {"name": "r²SCAN", "program": "dft", "known_error": "These runs use's own PAW data, which differ from the ground state's."}, "notes": ["The gradients are for atoms at rest. Vzz is the tensor's principal value of largest size. A coupling is the size of eQVzz/h, for the isotope's tabulated quadrupole moment Q (Stone, IAEA, INDC(NDS)-0833, 2021).", "Spin–orbit coupling is left out, which can move the gradients at and beside Pt and Sn. In our tests it moved some heavy elements' by next to nothing, and Bi's in Bi₂Se₃ by over half.", "We haven't compared a gradient at Pt with measurement, so the known error doesn't cover it."], "caution": "Some of these results are doubtful; see the notes after them.", "values": {"sites": {"La": {"Vzz_1e21_V_per_m2": -3.52, "asymmetry": 0.0, "isotope": "139La", "quadrupole_coupling_size_MHz": 17.6, "highest_NQR_line_MHz": 3.76}, "Sc": {"Vzz_1e21_V_per_m2": 2.16, "asymmetry": 0.0, "isotope": "45Sc", "quadrupole_coupling_size_MHz": 11.5, "highest_NQR_line_MHz": 2.46}, "Pt": {"Vzz_1e21_V_per_m2": 17.9, "asymmetry": 0.0, "Vzz_axis": "along c (towards a neighbouring Sn)"}, "Sn": {"Vzz_1e21_V_per_m2": 14.1, "asymmetry": 0.0}}}, "structure": {"cell": {"a": 4.609, "c": 7.323}, "sites": [["La", "1a", 0, 0, 0], ["Sc", "1b", 0, 0, 0.5], ["Pt", "2d", "1/3", "2/3", 0.3107], ["Sn", "2d", "1/3", "2/3", 0.7093]], "relaxed_in": "r²SCAN", "starting_structure": "a guess, made by putting other elements into a known structure and scaling its cell"}, "ground_state": {"method": "r²SCAN", "program": "dft", "energy_above_hull_meV_per_atom": 20, "magnetic_order": "none"}, "notes_on_the_results": {"notes": ["By Löwdin's projections in the DFT code, Pt's d orbitals hold 9.06 electrons, and dxy + dx²−y² − (dxz + dyz)/2 − dz² is −0.06, with z along the axis of Vzz. These counts move charge from anions to cations, so they compare only between sites with like neighbours, and to about 0.03 electron. A positive imbalance makes Vzz more positive, but uneven p orbitals, which aren't counted, often outweigh it.", "The gradient at Pt is what is left of large parts that cancel.", "At La, Sc and Sn, a coarser mesh of k-points may change the gradient by up to a quarter, or by 0.04 × 10²¹ V/m² where it is small."]}, "run_times": {"this_property": ["r²SCAN single point with electric field gradients (6 atoms, 3,564 k-points): 68 s on 4 vCPUs (Intel Xeon).", "r²SCAN single point with electric field gradients on a coarser k-mesh as a check (6 atoms, 1,728 k-points): 86 s on 4 vCPUs (Intel Xeon).", "r²SCAN single point (6 atoms, 847 k-points): 24 s on 4 vCPUs (AMD EPYC).", "Together these used 12 vCPU-minutes."]}}